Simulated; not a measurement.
{"formula": "BaNi2InSn", "space_group": "P4/nmm", "property": "electric field gradients and quadrupole couplings", "method": {"name": "r²SCAN", "program": "our DFT code", "known_error": "In our tests on 74 crystals, 83 quadrupole couplings of various elements lay typically 10% from the measured ones, and within 25% four times in five, though small ones can be far off."}, "notes": ["The gradients are for atoms at rest. Vzz is the tensor's principal value of largest size. A coupling is the size of eQVzz/h, for the isotope's tabulated quadrupole moment Q (Stone, IAEA, INDC(NDS)-0833, 2021). A site's number counts its element's sites in the structure's order.", "Spin–orbit coupling is left out, which can move the gradients at and beside In and Sn. In our tests it moved some heavy elements' by next to nothing, and Bi's in Bi₂Se₃ by over half."], "caution": "Some of these results are doubtful; see the notes after them.", "values": {"sites": {"Ba": {"Vzz_1e21_V_per_m2": 1.4, "asymmetry": 0.0, "isotope": "137Ba", "quadrupole_coupling_size_MHz": 7.99, "highest_NQR_line_MHz": 4.0}, "Ni1": {"Vzz_1e21_V_per_m2": 0.98, "asymmetry": 0.0, "isotope": "61Ni", "quadrupole_coupling_size_MHz": 3.85, "highest_NQR_line_MHz": 1.92}, "Ni2": {"Vzz_1e21_V_per_m2": -0.88, "asymmetry": 0.0, "isotope": "61Ni", "quadrupole_coupling_size_MHz": 3.45, "highest_NQR_line_MHz": 1.73}, "In": {"Vzz_1e21_V_per_m2": -1.57, "asymmetry": 0.0, "Vzz_axis": "along c", "isotope": "115In", "quadrupole_coupling_size_MHz": 29.2, "highest_NQR_line_MHz": 4.87}, "Sn": {"Vzz_1e21_V_per_m2": 0.88, "asymmetry": 0.0}}}, "structure": {"origin_choice": 2, "cell": {"a": 4.579, "c": 10.621}, "sites": [["Ba", "2c", 0.25, 0.25, 0.2418], ["Ni", "2a", 0.75, 0.25, 0], ["Ni", "2c", 0.25, 0.25, 0.6332], ["In", "2b", 0.75, 0.25, 0.5], ["Sn", "2c", 0.25, 0.25, 0.8876]], "relaxed_in": "r²SCAN", "starting_structure": "a calculated one from the Open Quantum Materials Database"}, "ground_state": {"method": "r²SCAN", "program": "our DFT code", "energy_above_hull_meV_per_atom": 134, "magnetic_order": "none"}, "notes_on_the_results": {"notes": ["By Löwdin's projections, In's p orbital along the axis of Vzz holds 0.74 electrons, and the two across it 0.70 each on average. These counts move charge from anions to cations, so they compare only between sites with like neighbours, and to about 0.03 electron. In our tests an imbalance of under 0.2 electron followed the gradient poorly.", "The gradient at Ni1 and Ni2 is less sure than the known error says. In our repeats of gradients over 0.3 × 10²¹ V/m² that passed our other checks, our DFT code's and VASP's sizes differed by over a quarter at 17 of 48 sites of Ni and 12 of 44 of Ir, against 4% of all others.", "At Ba, Ni1, Ni2 and Sn, a coarser mesh of k-points may change the gradient by up to a quarter, or by 0.04 × 10²¹ V/m² where it is small."]}, "run_times": {"this_property": ["Our DFT code, r²SCAN single point with electric field gradients (10 atoms, 1,800 k-points): 26 s on 16 vCPUs (Intel Xeon).", "Our DFT code, r²SCAN single point with electric field gradients (10 atoms, 784 k-points): 50 s on 4 vCPUs (AMD EPYC).", "Our DFT code, r²SCAN single point (10 atoms, 384 k-points): 40 s on 4 vCPUs (AMD EPYC).", "Together these used 13 vCPU-minutes."]}}